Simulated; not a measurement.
{"formula": "AuZn4Ga", "space_group": "Imma", "property": "relaxed structure and formation energy", "method": {"name": "r²SCAN", "program": "dft", "known_error": "On alloys and other crystals with few anions or none in our tests, it missed measured formation enthalpies by 0.05 eV per atom and volumes by 1.5% on average. Its competing phases and elements may have used any of our builds. Put on one zero, their energies agreed within 0.13 meV per atom in nine of ten, but about one magnetic run in fifty ended in another state."}, "notes": ["A learned potential took the relaxation's first steps, and DFT finished it. No distortion of lower symmetry was looked for, except any that an order of spins or orbitals brings, so the crystal may be unstable against one.", "The values with spin–orbit coupling rest on a further run, with no atom moved. All the others leave it out.", "The hull is built from a list of measured and predicted phases of these elements, in the same method. Most of those were relaxed by a learned potential and then loosely by DFT, which in a few left the potential's cell as it was.", "In our tests the cohesive energies of 22 transition metals missed by 0.4 eV per atom on average, and a compound carries its elements' errors in proportion.", "The states at the Fermi level are averaged over about 0.1 eV.", "A label such as Zn1 counts that element's sites, in the structure's order.", "The formation energy is relative to fcc Au, hcp Zn and α-Ga.", "Our list of phases has no other structure of this formula, so none was compared."], "structure": {"cell": {"a": 4.829, "b": 15.647, "c": 4.907}, "sites": [["Au", "4e", 0, 0.25, 0.474], ["Zn", "8h", 0, 0.0821, 0.4861], ["Zn", "8h", 0, 0.1659, 0.9724], ["Ga", "4a", 0, 0, 0]], "relaxed_in": "r²SCAN", "before_relaxation": {"source": "a calculated one from the Alexandria database", "space_group": "Imma", "cell": {"a": 4.628, "b": 16.075, "c": 5.214}, "sites": [["Au", "4e", 0, 0.25, 0.4467], ["Zn", "8h", 0, 0.083, 0.4734], ["Zn", "8h", 0, 0.1666, 0.943], ["Ga", "4a", 0, 0, 0]]}}, "values": {"formation_energy_eV_per_atom": -0.066, "energy_above_hull_meV_per_atom": 54, "cohesive_energy_eV_per_atom": 2.09, "band_gap_eV": 0.0, "states_at_fermi_level_per_eV_per_atom": 0.25, "unenhanced_sommerfeld_coefficient_mJ_per_K2_per_mol_of_atoms": 0.58, "density_g_per_cm3": 9.46, "volume_Å3_per_atom": 15.45, "magnetic_order": "none", "formation_energy_with_spin_orbit_eV_per_atom": -0.072, "band_gap_with_spin_orbit_eV": 0.0, "states_at_fermi_level_with_spin_orbit_per_eV_per_atom": 0.24, "dimensions_of_bonding": 3, "is_polar": false, "nearest_neighbours_Å": {"Zn–Zn": 2.57, "Zn–Ga": 2.6, "Au–Zn": 2.63}, "neighbours": {"Au": "10 Zn at 2.63 to 2.79 Å and 2 Au at 3.27 Å", "Zn1": "5 Zn at 2.57 to 2.84 Å, 1 Au at 2.63 Å and 4 Ga (1 at 2.71, 2 at 2.74 and 1 at 2.83 Å)", "Zn2": "1 Ga at 2.60 Å, 7 Zn (5 at 2.63 to 2.84 and 2 at 3.26 Å) and 4 Au (2 at 2.76, 1 at 2.78 and 1 at 2.79 Å)", "Ga": "10 Zn at 2.60 to 2.83 Å"}, "shortest_distances_of_other_pairs_Å": {"Ga–Ga": 3.44}, "lowest_mixture_of_other_formulas": [{"formula": "AuZn3", "space_group": "Pm-3n", "share_of_atoms": 0.667, "formation_energy_eV_per_atom": -0.18, "structure_is_from": "the Materials Project"}, {"formula": "Ga", "share_of_atoms": 0.167}, {"formula": "Zn", "share_of_atoms": 0.167}], "energy_above_that_mixture_meV_per_atom": 54}, "notes_on_the_results": {"notes": ["No lower state came from starting with parallel spins.", "Its electrons could fill whole bands, but these overlap the next by at least 0.91 eV."]}, "run_times": {"relaxation_and_ground_state": ["The learned potential PET-MAD, first guess at the structure, which DFT may not use (12 atoms): 12 s on 4 vCPUs (AMD EPYC).", "r²SCAN single point, 5 runs (12 atoms): from 11 s (200 k-points, light settings) to 23 s (480 k-points) on 4 vCPUs (AMD EPYC), summing to 77 s.", "r²SCAN relaxation, 2 runs (12 atoms, 6 steps): 11 s (240 k-points) and 20 s (480 k-points) on 16 vCPUs (AMD EPYC).", "r²SCAN single point with band energies (12 atoms, 240 k-points, bands at 220 k-points): 15 s on 16 vCPUs (AMD EPYC).", "r²SCAN single point with density of states (12 atoms, 144 k-points, 1,152-point k-mesh for the density of states): 11 s on 16 vCPUs (AMD EPYC).", "r²SCAN+SOC single point with density of states (12 atoms, 144 k-points, 1,152-point k-mesh for the density of states): 34 s on 16 vCPUs (AMD EPYC).", "Together these used 30 vCPU-minutes."]}}